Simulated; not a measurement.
{"formula": "Hf2MnCo", "space_group": "P4/mmm", "property": "magnetic ground state among collinear orders", "method": {"name": "r²SCAN", "program": "dft", "known_error": "On metals of V to Ni other than oxides and halides in our tests, it told rightly whether a magnet has a net moment or is an antiferromagnet in 82 of 96, made strong magnets' net moments 14% too large on average, and gave moments to 13 of 22 that have no magnetic order. Its competing phases and elements may have used any of our builds. Put on one zero, their energies agreed within 0.13 meV per atom in nine of ten, but about one magnetic run in fifty ended in another state."}, "notes": ["The moments are spins alone, and a site's is that within a sphere whose radius is about 0.4 of its atom's shortest bond.", "The values with spin–orbit coupling rest on a further run, with no atom moved and the spins started along c. All the others leave it out.", "r²SCAN puts the magnetic metals Cr, Fe and Co too low in energy beside many of their compounds, so one that has been made can seem unstable, most of all where that element is among its competing phases.", "Plain r²SCAN's moments in the antiferromagnetic metals that we tested were about right where the measured ones are large, but 1 to 2 μB too high where those are about 2 μB or less. Plain r²SCAN also gives moments, small or large, to many metals that have no magnetic order."], "caution": "Some of these results are doubtful; see the notes after them.", "values": {"magnetic_order": "antiferromagnetic", "kind_of_order_is_decided_in_this_method": true, "net_moment_μB_per_formula_unit": 0.0, "site_moments_μB": {"Co": [1.13, -1.13]}, "with_spin_orbit": {"sizes_of_spin_moments_μB": {"Co": 1.13}}, "without_it_on_the_same_k_points": {"sizes_of_spin_moments_μB": {"Co": 1.13}}, "list_of_orders": [{"order": "the ground state's order (spins opposed in none of the Co–Co pairs at 3.16 Å and all at 4.44 Å)", "energy_meV_per_magnetic_atom": -7.0}, {"order": "parallel spins", "energy_meV_per_magnetic_atom": 0}, {"order": "spins opposed in none of the Co–Co pairs at 3.16 Å and half at 4.44 Å", "energy_meV_per_magnetic_atom": 27}, {"order": "spins opposed in half of the Co–Co pairs at 3.16 Å and none at 4.44 Å", "energy_meV_per_magnetic_atom": 38}, {"order": "spins opposed in all of the Co–Co pairs at 3.16 Å and none at 4.44 Å", "energy_meV_per_magnetic_atom": 49}]}, "structure": {"cell": {"a": 4.436, "c": 3.163}, "sites": [["Hf", "2e", 0, 0.5, 0.5], ["Mn", "1a", 0, 0, 0], ["Co", "1c", 0.5, 0.5, 0]], "relaxed_in": "r²SCAN", "starting_structure": "a calculated one from the Alexandria database"}, "ground_state": {"method": "r²SCAN", "program": "dft", "energy_above_hull_meV_per_atom": 97}, "notes_on_the_results": {"notes": ["By their coarse meshes of k-points, the list's energies can be several meV off.", "Another structure of this formula, one from Alexandria in space group P4/mmm too but with its atoms arranged differently, lies 31 meV per atom below the crystal.", "Spins are parallel out to 3.16 Å, and opposed in all of the Co–Co pairs at 4.44 Å and in all at 5.45 Å. The spins form alternating (110) layers, 3.1 Å apart.", "This is the lowest state found from 20 collinear starts. The list's distances and energies, per Co, are from rougher runs with fewer k-points, on the structure relaxed from parallel spins. With the full k-points, and relaxed only where that promised a gain, this state lies 7.6 meV per Co below parallel spins. Relaxing this order promised next to no gain, so its structure is the one to which the parallel start relaxed. The list leaves out further states, from +57 up."]}}